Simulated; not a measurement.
{"formula": "Ca3Zn2Si4", "space_group": "C2/m", "property": "plasma frequency and Fermi velocity", "method": {"name": "r²SCAN", "program": "The DFT code and BoltzTraP2 26.3.1", "known_error": "In our tests on 28 metals, its plasma frequencies missed the measured ones by 13% in the median and were mostly too high, most of all in the magnets Fe and FeSn, at 1.7 and 2.6 times the measured."}, "notes": ["BoltzTraP2 interpolated the bands from 771 irreducible k-points. The sums over the Fermi surface are at 300 K, without spin–orbit coupling. The plasma frequency is Drude's, unscreened. All electrons are taken to have one mean free path λ, which isn't calculated. Correlations that make electrons heavier are left out."], "caution": "The crystal's structure or ground state is in some doubt; see the notes after the results.", "values": {"plasma_frequency_eV": 2.74, "rms_fermi_velocity_1e5_m_per_s": 5.02, "resistivity_times_mean_free_path_1e-16_ohm_m2": 38.3, "lowest_plasma_frequency_eV": 1.27, "highest_plasma_frequency_eV": 3.79, "resistivity_times_mean_free_path_along_best_axis_1e-16_ohm_m2": 22.6, "resistivity_times_mean_free_path_along_worst_axis_1e-16_ohm_m2": 130}, "structure": {"cell": {"a": 11.157, "b": 4.128, "c": 8.236, "beta": 97.66}, "sites": [["Ca", "2a", 0, 0, 0], ["Ca", "4i", 0.3376, 0, 0.3307], ["Zn", "4i", 0.3871, 0, 0.7168], ["Si", "4i", 0.0585, 0, 0.3904], ["Si", "4i", 0.2811, 0, 0.9459]], "relaxed_in": "r²SCAN", "starting_structure": "a calculated one from the Open Quantum Materials Database"}, "ground_state": {"method": "r²SCAN", "program": "dft", "energy_above_hull_meV_per_atom": 6, "magnetic_order": "none"}, "notes_on_the_results": {"notes": ["The plasma frequency is 3.79 eV along b, 2.57 at 18° from a and 1.27 at 18° from the normal to the ab plane, with a root mean square of 2.74. On their own k-mesh, these sums have 0.24 states per eV and atom at the Fermi level.", "The resistivity times λ is 22.6 × 10⁻¹⁶ Ω m² along b, 38.0 at 12° from [10−1] and 130 at 21° from the normal to the ab plane, with a harmonic mean of 38.3.", "The remaining notes are on the crystal's structure and ground state.", "The crystal lies 6 meV per atom above another structure of this formula, one from our own calculations in space group P-62m."]}, "run_times": {"this_property": ["r²SCAN single point with band energies, 5 runs (9 atoms, 240 k-points): from 10 s (bands at 124 k-points) to 21 s (bands at 771 k-points) on 16 vCPUs (AMD EPYC), summing to 78 s.", "BoltzTraP2, band interpolation and Boltzmann transport, 3 runs (9 atoms): from 4 s (4 bands, 124 irreducible k-points) to 5 s (5 bands, 771 irreducible k-points) on 4 vCPUs (Intel Xeon), summing to 13 s.", "Together these used 22 vCPU-minutes."]}}